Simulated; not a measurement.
{"formula": "Mg3IrO6", "space_group": "R-3", "property": "orbital make-up of the electronic states", "method": {"name": "r²SCAN, with Löwdin's projections of the states", "program": "our DFT code", "known_error": "In our tests on 61 crystals, our DFT code and VASP agreed within 0.05 eV on a centre and 1 point on a share nine times in ten, but another choice of orbitals often changes a share by 10 to 60% of itself, and typically moves a centre by 0.1 eV, or by 0.3 for an early metal's d and 0.7 for a metal's p."}, "notes": ["Our DFT code projects the states on free atoms' orbitals, made orthogonal by Löwdin's method, and our own script averages over energy, so counts and shares are approximate.", "A shell's centre is the mean energy of the middle 80% of its filled states, over all its element's atoms, and its marks are the means around their 10% and 90% points. Its count includes its share of the bonds, so a formally empty shell has one too.", "What a shell has below the lowest energy that is counted, as in the 2s bands of N, O and F, is left out, so its count can be short.", "Energies are from the valence-band top, and states are counted down to −12 eV. A shell may have gaps between its marks, so its centre is a mean and needn't be a level. Weight in a distant band can pull a mark far out, and the centre too.", "The shares of the highest filled and the lowest empty state are means over any states that are degenerate with them. Those within 0.3 eV can differ, since a flatter band nearby can outweigh that state.", "The rest of the states lies in shells that aren't named, such as most elements' outer s, or in no orbital, as between the atoms. Most metals' empty p shells aren't projected on, so their neighbours' counts and shares take in part of that weight.", "These states are calculated without spin–orbit coupling, which would split Ir 5d.", "The remaining notes are on the crystal's structure and ground state.", "With spin–orbit coupling a gap in r²SCAN is usually too narrow, so it needn't be nearer the real one than the gap without.", "The magnetic orders were compared without spin–orbit coupling, which is strong on Ir, and can change which is lowest.", "r²SCAN can choose the wrong magnetic order, or give one to a crystal that really has none."], "caution": "The crystal's structure or ground state is in some doubt; see the notes after the results.", "values": {"filled_shells": {"Ir 5d": {"electrons_per_atom": 6.0, "centre_eV": -5.06, "lower_mark_eV": -6.7, "upper_mark_eV": -0.3}, "O 2p": {"electrons_per_atom": 5.2, "centre_eV": -2.83, "lower_mark_eV": -6.0, "upper_mark_eV": -0.9}}, "shares_within_0.3_eV_of_the_valence_band_top_percent": {"O 2p": 62, "Ir 5d": 34, "the rest": 4}, "shares_within_0.3_eV_of_the_conduction_band_bottom_percent": {"Ir 5d": 52, "O 2p": 43, "the rest": 5}, "shares_of_the_highest_filled_state_percent": {"O 2p": 63, "Ir 5d": 33, "the rest": 4}, "shares_of_the_lowest_empty_state_percent": {"Ir 5d": 54, "O 2p": 42, "the rest": 5}}, "structure": {"cell": {"a": 8.58, "c": 10.181}, "sites": [["Mg", "18f", 0.0423, 0.2677, 0.2072], ["Ir", "3a", 0, 0, 0], ["Ir", "3b", 0, 0, 0.5], ["O", "18f", 0.024, 0.1868, 0.8837], ["O", "18f", 0.0241, 0.2005, 0.3991]], "relaxed_in": "r²SCAN", "starting_structure": "a calculated one from the Alexandria database"}, "ground_state": {"method": "r²SCAN", "program": "our DFT code", "energy_above_hull_meV_per_atom": 27, "magnetic_order": "ferrimagnetic"}, "notes_on_the_results": {"notes": ["The remaining notes are on the crystal's structure and ground state.", "Its opposed Ir moments are equal, as in an antiferromagnet, and it counts as ferrimagnetic only because no symmetry relates their sites.", "Without a U, the gap in r²SCAN of a compound with moments on an open d shell can be several times too narrow."]}, "run_times": {"this_property": ["Our DFT code, r²SCAN single point with density of states (20 atoms, 5×5×5 k-mesh, 9×9×9 k-mesh for the density of states, spin-polarised): 28 s on 16 vCPUs (AMD EPYC)."]}}